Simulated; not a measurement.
{"formula": "Cd7ZnTe8", "space_group": "F-43m", "property": "point defect", "of": {"defect": "Te on Zn's site"}, "method": {"name": "DD-RSH-CAM supercell at one k-point, with the atoms held where r²SCAN+rVV10 left them after a search in PBEsol, and corrected for its size", "program": "VASP 6.6.1, with our DFT code for the band gap and the permittivities, and pydefect 0.10.1 for the correction", "known_error": "This sort of defect wasn't checked systematically, but donors' levels deeper than 0.1 eV were 0.4 eV from measured ones on average, and anion vacancies' 0.2 eV."}, "notes": ["Charges from +4 to −2 were calculated, in a supercell of 64 atoms whose images lie 12.9 Å apart. There, at one mean-value k-point, away from Γ, VASP relaxed 27 defect structures with PBEsol, and then, with r²SCAN+rVV10, the best at each charge that the defect held. A relaxation stops, often at its first step in the second functional, once it is predicted to gain under 4 meV more in the first or 8 meV in the second, and that gain is counted. One that runs out of steps may have up to 50 meV left. The size correction (after Kumagai and Oba) uses a static permittivity of 10.5.", "Only the nearest neighbours are listed, so longer bonds may be left out.", "The remaining notes are on the crystal's structure and ground state.", "Without spin–orbit coupling, a narrow gap in r²SCAN+rVV10 of a compound of Sb, Te, Hg or Tl can be too wide as well as too narrow.", "With spin–orbit coupling a gap in r²SCAN+rVV10 is usually too narrow, so it needn't be nearer the real one than the gap without."], "caution": "Some of these results are doubtful; see the notes after them.", "values": {"host_band_gap_eV": 2.01, "stable_charges": [2, 1, 0, -1, -2], "transition_levels": [{"charges": "+2/+1", "above_valence_band_eV": 0.21, "below_conduction_band_eV": 1.8}, {"charges": "+1/0", "above_valence_band_eV": 0.55, "below_conduction_band_eV": 1.47}, {"charges": "0/-1", "above_valence_band_eV": 1.56, "below_conduction_band_eV": 0.46}, {"charges": "-1/-2", "above_valence_band_eV": 1.56, "below_conduction_band_eV": 0.45}]}, "structure": {"cell": {"a": 12.924}, "sites": [["Cd", "4a", 0, 0, 0], ["Cd", "24g", 0.0015, 0.25, 0.25], ["Zn", "4b", 0.5, 0.5, 0.5], ["Te", "16e", 0.3804, 0.3804, 0.3804], ["Te", "16e", 0.8749, 0.8749, 0.8749]], "relaxed_in": "r²SCAN+rVV10", "starting_structure": "an ordered model of a disordered alloy, made by putting other elements into a structure from the Materials Project or the Crystallography Open Database and relaxing it with the learned potential PET-OMat"}, "ground_state": {"method": "r²SCAN+rVV10", "program": "our DFT code", "energy_above_hull_meV_per_atom": 7, "magnetic_order": "none"}, "notes_on_the_results": {"notes": ["VASP then ran DD-RSH-CAM on five of the defect's structures and on the perfect cell, with the atoms held. Those are the states that were stable in r²SCAN or might become so, and the hybrid hasn't tested any other charge. The valence-band top is the perfect cell's highest level, moved by r²SCAN's step from its k-point to the true top, and the gap of 2.0 eV is DD-RSH-CAM's by our DFT code. These values leave out spin–orbit coupling, which narrows the ground state's gap by 0.26 eV. DD-RSH-CAM's share of exact exchange falls from 100% at short range to 13% at long range, which is the inverse of the crystal's electronic permittivity, and is half way between at 0.4 Å.", "As the Fermi level rises through the gap, the defect's charge goes from +2 to +1, then 0, then −1, then −2. (+2/+1) lies 0.21 eV above the valence-band top and 1.80 eV below the conduction-band bottom. (+1/0) lies 0.55 eV above the valence-band top and 1.47 eV below the conduction-band bottom. (0/−1) lies 1.56 eV above the valence-band top and 0.46 eV below the conduction-band bottom. (−1/−2) lies 1.56 eV above the valence-band top and 0.45 eV below the conduction-band bottom.", "Counting from the valence-band top, the study from r²SCAN+rVV10's energies, in HSE06's gap of 1.6 eV, has (+2/+1) at 0.01 eV; (+1/0) at 0.44 eV; (0/−1) at 1.21 eV; (−1/−2) at 1.28 eV. That puts (+2/+1) 1.59 eV, (+1/0) 1.16 eV, (0/−1) 0.40 eV and (−1/−2) 0.33 eV below HSE06's conduction-band bottom.", "At a charge of +2, it has 4 Te at 2.89 to 2.99 Å, where Zn had 4 Te at 2.68 Å. At a charge of +1, with one unpaired electron and 87% of the atoms' spin on two Te, it has 4 Te at 2.96 to 3.42 Å, where Zn had 4 Te at 2.68 Å, and lies 0.7 Å off the site. At a charge of 0, it has 3 Te at 2.93 Å, where Zn had 4 Te at 2.68 Å, and lies 1.0 Å off the site. At a charge of −1, with one unpaired electron and 64% of the atoms' spin on one Te, it has 3 Te at 2.92 to 3.38 Å and 1 Cd at 3.32 Å, where Zn had 4 Te at 2.68 Å, and lies 1.4 Å off the site, and one Te atom has moved 1.1 Å away from the defect's site. At a charge of −2, it has 2 Te at 2.93 to 3.11 Å and 2 Cd at 2.94 Å, where Zn had 4 Te at 2.68 Å, and lies 1.8 Å off the site, and one Te atom has moved 1.6 Å away from the defect's site.", "That near the valence-band top, and at so high a charge, (+2/+1) may not lie in the gap at all, given the error of the correction for the cell's size.", "The charge −1 is stable by only 0.01 eV, which is within this method's error, so it may not be stable at all.", "The remaining notes are on the crystal's structure and ground state.", "The ground state's band edges weren't searched for again with spin–orbit coupling, so its gap with that may be too wide."]}, "run_times": {"this_property": ["Our DFT code, r²SCAN DFPT permittivity and Born charges with their ground state (16 atoms, 4×4×4 k-mesh, 4×4×4 k-mesh for the density and further k-points of its own for the field's response): 60 s on 16 vCPUs (AMD EPYC).", "Our DFT code, RPA@r²SCAN dielectric matrix at one q-point with its ground state (16 atoms, 1 k-point, 2,251 empty bands, 100 eV screening cutoff): 69 s on 16 vCPUs (AMD EPYC).", "Our DFT code, DD-RSH-CAM single point (16 atoms, 3×3×3 k-mesh): 85 s on 16 vCPUs (AMD EPYC).", "Our DFT code, r²SCAN single point, 2 runs (16 atoms): 9 s (16 k-points) and 15 s (4×4×4 k-mesh) on 4 vCPUs (AMD EPYC).", "Our DFT code, r²SCAN single point with band energies, 3 runs (16 atoms): from 8 s (16 k-points, bands at 2 k-points) to 26 s (16 k-points, bands at 22 k-points) on 4 vCPUs (AMD EPYC), summing to 53 s.", "Our DFT code, HSE06 single point (16 atoms, 3×3×3 k-mesh): 67 s on 16 vCPUs (AMD EPYC).", "Our DFT code, r²SCAN DFPT Γ-point phonons, permittivity and Born charges with their ground state (16 atoms, 4×4×4 k-mesh, 4×4×4 k-mesh for the density and further k-points of its own for the field's response): 3.0 min on 16 vCPUs (AMD EPYC).", "pydefect, finite-size charge corrections, 29 runs: 2 to 3 s each on 4 vCPUs, summing to 68 s.", "Its runs, timed or not, include those on the perfect crystal, and the semilocal search for the defect's structures."]}}